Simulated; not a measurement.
{"title": "Nb dissolved in HfB₂", "series": ["Guests in HfB₂, between the sites", "Guests in HfB₂, on the Hf site", "Nb in conducting borides, oxides and phosphides, between the sites", "Nb in conducting borides, oxides and phosphides, on a metal's site"], "method": "Plane-wave PAW DFT in our DFT code, in a neutral periodic cell of the ideal crystal, of fixed size, at 0 K, with no zero-point energy or spin–orbit coupling. The learned potential PET-OMat-S 1.0 proposed starting structures, and gives none of the values. r²SCAN relaxed them with quicker settings: a 2×2×2 k-mesh, a smearing of 0.2 eV, coarser grids, larger cores for a host's late metals, and plane waves that fade out around 390 eV. r²SCAN's energies are single points at those structures, on a 5×5×5 mesh (interpolated from a coarser one) with that cutoff at 390 eV and a search for lower electronic and magnetic states, and are extrapolated from a smearing of 0.1 eV to none. PBEsol, RPBE and optB86b-vdW gave single points on the coarse mesh, with spin only where r²SCAN has moments and with those structures stretched to each one's own lattice, and take r²SCAN's correction for the mesh.", "definitions": "A solution energy is that of putting one guest atom in the crystal, and is positive where that costs energy. The guest comes from body-centred cubic Nb. A removed host atom goes to a reservoir at either of two limits. Each is where the host meets that pure element (hexagonal close-packed Hf; α-rhombohedral B) or, if that comes first, where the other element's vacancies cost nothing. Each method has its own limits, which are named as in r²SCAN. These are outer bounds, which ignore antisites, the host's other compounds and any that the guest would form. A relaxation volume is by how much the defect would swell the crystal at a fixed shape (which the bulk modulus also assumes), from the cell's pressure. The strain energy is roughly what that swelling would take off the solution energy, and hasn't been taken off. A route's highest saddle includes the making of any vacancy, and so is its activation energy in equilibrium, along its easiest direction. Routes and sites that aren't listed aren't compared, and may be lower.", "known_errors": "These solution energies haven't been checked against measurements. Interstitials' barriers in compounds haven't been checked against measurements. In compounds, activation energies were on average 51% off the measured ones, and 9 of 10 were too high. That misses our mark for the values. In tests, a final mesh 1.6 times as dense moved 9 solution energies by 0.03 eV on average (0.9% of their size, and 0.06 eV at most). Cells of twice the size moved 15 solution energies by 0.05 eV on average (1.4% of their size, and 0.19 eV at most). VASP in our DFT code's place moved 9 solution energies by 0.01 eV on average (0.3% of their size, and 0.03 eV at most).", "doubts": ["Some of these results are doubtful; see the notes after them."], "host": {"name": "HfB₂", "structure": "AlB₂ type", "space_group": "P6/mmm (191)", "r²SCAN lattice constants, Å": [3.137, 3.137, 3.479], "r²SCAN bulk modulus, GPa": 258, "supercell": "192 sites, at least 12.55 Å from their images", "formation energy, eV per atom": {"r²SCAN": -1.07, "PBEsol": -1.08, "RPBE": -0.98, "optB86b-vdW": -1.04}, "r²SCAN mean Bader charges, e": {"Hf": 1.7, "B": -0.85}, "r²SCAN chemical potentials, in eV from the pure elements'": {"Hf-rich": {"Hf": 0.0, "B": -1.6}, "B-rich": {"Hf": -3.21, "B": 0.0}}}, "sites": {"on the Hf site": {"solution energy, eV": {"against pure Hf": {"r²SCAN": 0.89, "PBEsol": 0.83, "RPBE": 0.76, "optB86b-vdW": 0.85}, "Hf-rich": {"r²SCAN": 0.89, "PBEsol": 0.83, "RPBE": 0.76, "optB86b-vdW": 0.85}, "B-rich": {"r²SCAN": -2.32, "PBEsol": -2.4, "RPBE": -2.17, "optB86b-vdW": -2.27}}, "agreement": "r²SCAN, PBEsol, RPBE and optB86b-vdW put its value against pure Hf from 0.76 to 0.89 eV, a spread of 15% of r²SCAN's value.", "in r²SCAN": {"guest's nearest atoms' distances, Å": {"B": [2.5, 2.5, 2.5, 2.5, 2.5, 2.5, 2.5, 2.5, 2.51, 2.51, 2.51, 2.51], "Hf": [3.13, 3.13, 3.13, 3.13, 3.13, 3.13]}, "guest's Bader charge, e": 1.36, "guest's Bader volume, Å³": 12.3, "guest's moment, μB": 0.0, "relaxation volume, Å³": -2.2, "those distances in the perfect crystal, Å": {"B": [2.51, 2.51, 2.51, 2.51, 2.51, 2.51, 2.51, 2.51, 2.51, 2.51, 2.51, 2.51], "Hf": [3.14, 3.14, 3.14, 3.14, 3.14, 3.14]}, "guest's distance from the site, Å": 0.0, "largest move of a host atom, Å": 0.01, "strain energy of the fixed cell, eV": 0.0, "atoms around the guest (x y z from it, Å)": "B 0.00 1.80 -1.74; B -1.56 0.90 -1.74; B 1.56 -0.90 -1.73; B 0.00 -1.81 -1.73; B 0.00 1.80 1.74; B -1.56 0.90 1.74; B 0.00 -1.80 1.74; B 1.56 -0.90 1.74; B -1.56 -0.90 -1.74; B 1.56 0.90 -1.74; B -1.56 -0.90 1.74; B 1.56 0.90 1.74; Hf -3.13 0.00 0.00; Hf 1.57 2.71 0.00; Hf -1.56 -2.71 0.00; Hf 3.13 0.00 0.00; Hf -1.57 2.71 0.00; Hf 1.57 -2.71 0.00; Hf 0.00 0.00 -3.47; Hf 0.00 0.00 3.47"}}, "added, as an interstitial": {"solution energy, eV": {"r²SCAN": 14.5, "PBEsol": 14.44, "RPBE": 13.71, "optB86b-vdW": 14.09}, "agreement": "r²SCAN, PBEsol, RPBE and optB86b-vdW put it from 13.71 to 14.50 eV, a spread of 5% of r²SCAN's value.", "in r²SCAN": {"form": "The guest is on a site of B, 0.5 Å from its centre. Empty or shared site: B (2.8 Å from the guest). An atom of B (2.2 Å from the guest) lies off the sites, 1.51 Å from an atom of B. An atom of B (3.2 Å from the guest) lies off the sites, 1.51 Å from an atom of B.", "guest's nearest atoms' distances, Å": {"B": [1.99, 2.22, 2.23, 2.25], "Hf": [2.48, 2.57]}, "guest's moment, μB": 0.0, "relaxation volume, Å³": 33.1, "atoms around the guest (x y z from it, Å)": "B -0.15 1.88 -0.65; B 1.66 -1.46 -0.20; B -1.59 1.56 0.19; B -1.72 -1.45 -0.17; Hf 1.72 0.40 1.75; Hf -1.78 0.26 1.84; Hf 1.57 0.49 -2.08; Hf -1.67 0.49 -2.05; B 1.52 2.26 -0.24; Hf -0.04 -2.33 1.55; Hf -0.04 -2.25 -1.93; B 3.13 -0.47 -0.21; B -1.44 2.83 -0.61; B -3.27 -0.54 -0.19; B -0.03 -0.51 3.33; B 3.08 1.34 -0.21; Hf -0.07 3.09 1.49; B -3.26 1.23 -0.16", "strain energy of the fixed cell, eV": 0.46}}}, "compared": {"Hf-rich": {"lowest of these sites": {"r²SCAN": "Hf site", "PBEsol": "Hf site", "RPBE": "Hf site", "optB86b-vdW": "Hf site"}, "each route's highest saddle over the guest on its lowest site, eV": {"as an interstitial": {"r²SCAN": 15.35, "PBEsol": 15.11, "RPBE": 14.64, "optB86b-vdW": 14.89}, "by Hf vacancies": {"r²SCAN": 11.37, "PBEsol": 12.02, "RPBE": 10.82, "optB86b-vdW": 11.41}}, "lowest of these routes": {"r²SCAN": "by Hf vacancies", "PBEsol": "by Hf vacancies", "RPBE": "by Hf vacancies", "optB86b-vdW": "by Hf vacancies"}}, "B-rich": {"lowest of these sites": {"r²SCAN": "Hf site", "PBEsol": "Hf site", "RPBE": "Hf site", "optB86b-vdW": "Hf site"}, "each route's highest saddle over the guest on its lowest site, eV": {"as an interstitial": {"r²SCAN": 18.56, "PBEsol": 18.35, "RPBE": 17.57, "optB86b-vdW": 18.01}, "by Hf vacancies": {"r²SCAN": 8.16, "PBEsol": 8.78, "RPBE": 7.88, "optB86b-vdW": 8.29}}, "lowest of these routes": {"r²SCAN": "by Hf vacancies", "PBEsol": "by Hf vacancies", "RPBE": "by Hf vacancies", "optB86b-vdW": "by Hf vacancies"}}}, "notes_on_the_results": {"doubts": ["The route as an interstitial has doubts, which its own record lists.", "The route by Hf vacancies has doubts, which its own record lists."]}, "run_times": ["r²SCAN relaxation of the perfect supercell, in our DFT code (192 atoms): 156 s on 16 vCPUs (AMD EPYC).", "r²SCAN single points at the full cutoff, on the fine mesh with a search for lower electronic states, and on the coarse mesh, in our DFT code (192 atoms): 618 s on 32 vCPUs (AMD EPYC).", "single points in PBEsol, RPBE, optB86b-vdW, in our DFT code (192 atoms): 311 s on 8 vCPUs (AMD EPYC).", "relaxations of a reference crystal or molecule in each functional, in our DFT code, 8 runs (1 to 36 atoms): 5 to 49 s each on 8 vCPUs (AMD EPYC).", "a search for single sites' forms with the learned potential PET-OMat-S 1.0, which only proposes structures (192 atoms): 97 s on 4 vCPUs (Intel Xeon).", "r²SCAN relaxations of one site, in our DFT code (192 atoms): 522 s on 8 vCPUs (AMD EPYC 9755).", "r²SCAN single points at the full cutoff, on the fine mesh with a search for lower electronic states, and on the coarse mesh, in our DFT code, 6 runs (192 to 193 atoms): 40 to 50 s each on one H100.", "single points in PBEsol, RPBE, optB86b-vdW, in our DFT code, 2 runs (192 to 193 atoms): 19 to 39 s each on one H100.", "a search for forms and paths with the learned potential PET-OMat-S 1.0, which only proposes structures (193 atoms): 4,446 s on 8 vCPUs (AMD EPYC).", "a stretch of the search for the lowest path, which is many r²SCAN relaxations and elastic bands, in our DFT code (193 atoms): 1,530 s on one H100."]}